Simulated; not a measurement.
{"formula": "Ti4GeSi3", "space_group": "P2_1/m", "property": "Raman spectrum", "method": {"name": "harmonic modes at Γ, from force constants by perturbation theory in r²SCAN", "program": "The DFT code, with our own scripts for the modes and their symmetries", "known_error": "In our tests on 8 metals, half of 23 measured Raman lines were met within 2.1%, but three were 13 to 15% off."}, "notes": ["Only a few kinds of bond are examined in naming a mode's motion, so it may also stretch others.", "The lines' areas aren't calculated.", "The k-points can move a metal's low modes far: in our tests a denser mesh raised one by half in one metal, and made a large imaginary one real in another."], "caution": "Some of these results are doubtful; see the notes after them.", "values": {"lines_allowed_by_symmetry": 24, "strongest_line_cm-1": null, "strongest_line_percent_of_area": null, "strongest_line_efficiency_1e-9_per_cm_per_sr": null, "total_efficiency_1e-9_per_cm_per_sr": null, "lines": [{"frequency_cm-1": 96, "symmetry": "Ag", "kinetic_energy_and_motion": "Ge 46%, Ti 41%"}, {"frequency_cm-1": 127, "symmetry": "Bg", "kinetic_energy_and_motion": "Ge 48%, Ti 41%"}, {"frequency_cm-1": 145, "symmetry": "Ag", "kinetic_energy_and_motion": "Ge 62%, Ti 33%"}, {"frequency_cm-1": 171, "symmetry": "Ag", "kinetic_energy_and_motion": "Ti 67%, Si 27%"}, {"frequency_cm-1": 182, "symmetry": "Bg", "kinetic_energy_and_motion": "Ti 80%"}, {"frequency_cm-1": 197, "symmetry": "Ag", "kinetic_energy_and_motion": "Ti 72%, Si 15%"}, {"frequency_cm-1": 219, "symmetry": "Bg", "kinetic_energy_and_motion": "Ti 91%"}, {"frequency_cm-1": 219, "symmetry": "Ag", "kinetic_energy_and_motion": "Ti 80%, Si 17%"}, {"frequency_cm-1": 232, "symmetry": "Ag", "kinetic_energy_and_motion": "Ti 78%"}, {"frequency_cm-1": 240, "symmetry": "Bg", "kinetic_energy_and_motion": "Ti 100%"}, {"frequency_cm-1": 242, "symmetry": "Ag", "kinetic_energy_and_motion": "Ti 75%, Si 24%"}, {"frequency_cm-1": 262, "symmetry": "Ag", "kinetic_energy_and_motion": "Ti 89%"}, {"frequency_cm-1": 279, "symmetry": "Bg", "kinetic_energy_and_motion": "Ti 59%, Ge 39%"}, {"frequency_cm-1": 290, "symmetry": "Ag", "kinetic_energy_and_motion": "Ti 54%, Ge 30%, Si 16%"}, {"frequency_cm-1": 295, "symmetry": "Ag", "kinetic_energy_and_motion": "Ti 73%, Ge 23%"}, {"frequency_cm-1": 348, "symmetry": "Ag", "kinetic_energy_and_motion": "Si 71%, Ti 29%"}, {"frequency_cm-1": 354, "symmetry": "Ag", "kinetic_energy_and_motion": "Si 69%, Ti 30%"}, {"frequency_cm-1": 362, "symmetry": "Ag", "kinetic_energy_and_motion": "Si 62%, Ti 35%"}, {"frequency_cm-1": 381, "symmetry": "Ag", "kinetic_energy_and_motion": "Si 74%, Ti 22%; stretches Ge–Si"}, {"frequency_cm-1": 387, "symmetry": "Bg", "kinetic_energy_and_motion": "Si 83%; stretches Ge–Si"}, {"frequency_cm-1": 412, "symmetry": "Ag", "kinetic_energy_and_motion": "Si 90%; stretches Si–Si"}, {"frequency_cm-1": 422, "symmetry": "Ag", "kinetic_energy_and_motion": "Si 89%; stretches Si–Si"}, {"frequency_cm-1": 452, "symmetry": "Bg", "kinetic_energy_and_motion": "Si 91%; stretches Si–Si"}, {"frequency_cm-1": 458, "symmetry": "Bg", "kinetic_energy_and_motion": "Si 92%; stretches Si–Si"}], "optical_modes_by_where_symmetry_allows_them": {"Raman": "16Ag + 8Bg", "infrared": "7Au + 14Bu"}}, "structure": {"cell": {"a": 5.018, "b": 3.649, "c": 13.133, "beta": 90.07}, "sites": [["Ti", "2e", 0.1252, 0.25, 0.0842], ["Ti", "2e", 0.1288, 0.25, 0.5871], ["Ti", "2e", 0.3662, 0.25, 0.8399], ["Ti", "2e", 0.3715, 0.25, 0.3413], ["Ge", "2e", 0.847, 0.25, 0.7737], ["Si", "2e", 0.6423, 0.25, 0.0223], ["Si", "2e", 0.6446, 0.25, 0.5214], ["Si", "2e", 0.8465, 0.25, 0.2735]], "relaxed_in": "r²SCAN", "starting_structure": "an ordered model of a disordered alloy, made by putting other elements into a structure from the Materials Project or the Crystallography Open Database and relaxing it with the learned potential PET-OMat"}, "ground_state": {"method": "r²SCAN", "program": "dft", "energy_above_hull_meV_per_atom": 14, "magnetic_order": "none"}, "notes_on_the_results": {"notes": ["In r²SCAN the crystal has no gap, so any laser would be in resonance.", "A separate calculation of its harmonic spectrum, by frozen waves, found no imaginary mode at its own wavevectors."]}, "run_times": {"this_property": ["r²SCAN DFPT Γ-point phonons with their ground state (16 atoms, 360 k-points): 2.0 h on 16 vCPUs (Intel Xeon)."]}}